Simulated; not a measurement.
{"formula": "Sr4Zr3O10", "space_group": "I4/mmm", "property": "lattice thermal conductivity", "of": {"temperature_K": 300}, "method": {"name": "harmonic phonons by finite displacements in r²SCAN", "program": "Our DFT code for the forces and phonopy 4.13 for the interpolation, with our own scripts for the force constants and sums", "known_error": "In our tests of r²SCAN, 11 of 136 crystals with a measured structure had an imaginary mode, and in 7 crystals whose lowest mode was at 20i to 73i cm⁻¹, VASP's lay within 9 cm⁻¹ of it."}, "notes": ["Wavevectors q are in the reciprocal axes of the conventional cell.", "The remaining notes are on the crystal's structure and ground state.", "The gap in r²SCAN is typically 20 to 30% too narrow, by our tests."], "caution": "The crystal's structure or ground state is in some doubt; see the notes after the results.", "values": {"conductivity_W_per_m_K": null}, "structure": {"cell": {"a": 4.142, "c": 29.234}, "sites": [["Sr", "4e", 0, 0, 0.2958], ["Sr", "4e", 0, 0, 0.4302], ["Zr", "2a", 0, 0, 0], ["Zr", "4e", 0, 0, 0.1428], ["O", "4c", 0, 0.5, 0], ["O", "4e", 0, 0, 0.071], ["O", "4e", 0, 0, 0.2138], ["O", "8g", 0, 0.5, 0.1413]], "relaxed_in": "r²SCAN", "starting_structure": "a calculated one from the Alexandria database"}, "ground_state": {"method": "r²SCAN", "program": "our DFT code", "energy_above_hull_meV_per_atom": 40, "magnetic_order": "none"}, "notes_on_the_results": {"notes": ["No conductivity was calculated, since the Boltzmann equation needs every phonon to be real.", "There are imaginary modes at 4 of the 4 wavevectors that were calculated. The lowest calculated mode is 176i cm⁻¹ at q = (1/2, 1/2, 0). It has 100% of its kinetic energy on O, and moves the atoms mostly perpendicular to c. O moves furthest. So the crystal would distort at 0 K, unless zero-point motion prevents it. Heat can make such a structure stable, which harmonic phonons can't show.", "The remaining notes are on the crystal's structure and ground state.", "Another structure of this formula, one from the Materials Project in space group Pbca, lies 35 meV per atom below the crystal."]}, "run_times": {"this_property": ["Our DFT code, r²SCAN single point, 17 runs (17 atoms, 72 k-points): 13 to 40 s each on 4 vCPUs (AMD EPYC), summing to 9.2 min.", "Our DFT code, r²SCAN single point, 35 runs (34 atoms, 36 k-points): 12 to 21 s each on 16 vCPUs (AMD EPYC), summing to 11 min.", "Our DFT code, r²SCAN DFPT permittivity and Born charges with their ground state (17 atoms, 49 k-points, further k-points of its own for the field's response): 15 s on 16 vCPUs (AMD EPYC).", "phonopy, phonon spectrum and thermal properties from given force constants (17 atoms): 11 s on 4 vCPUs (Intel Xeon).", "phonopy, phonon density of states from given force constants (17 atoms): 4 s on 4 vCPUs (Intel Xeon).", "Together these used 3.6 vCPU-hours."]}}